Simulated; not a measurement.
{"formula": "CuSc2(P2O7)2", "space_group": "P2_1/c", "property": "refractive index and optical absorption", "method": {"name": "r²SCAN by independent particles, moved to HSE06's gap, without excitons, local fields, phonons or spin–orbit coupling", "program": "dft", "known_error": "We have no test on magnets, and in our tests on 54 other crystals with direct gaps over 1.2 eV, it missed the refractive index measured below the gap by 3% on average."}, "notes": ["In a magnet one shift for all transitions is crude, and those within an ion's own shell, which colour many such crystals, are missing.", "The onsets share the error of HSE06's gap. In our tests on nine magnetic oxides of copper, HSE06's gap was always wider than the measured one, by 1.4 eV on average.", "Coordinates of k are in the reciprocal axes of the conventional cell.", "The remaining notes are on the crystal's structure and ground state.", "r²SCAN can choose the wrong magnetic order, or give one to a crystal that really has none."], "caution": "The crystal's structure or ground state is in some doubt; see the notes after the results.", "structure": {"cell": {"a": 6.743, "b": 5.387, "c": 17.124, "beta": 110.89}, "sites": [["Cu", "2a", 0, 0, 0], ["Sc", "4e", 0.2162, 0.2551, 0.8804], ["P", "4e", 0.1164, 0.2456, 0.1664], ["P", "4e", 0.444, 0.239, 0.5943], ["O", "4e", 0.006, 0.5336, 0.8798], ["O", "4e", 0.0323, 0.0031, 0.1162], ["O", "4e", 0.129, 0.2157, 0.255], ["O", "4e", 0.2508, 0.2036, 0.0137], ["O", "4e", 0.3552, 0.2329, 0.6694], ["O", "4e", 0.3933, 0.5581, 0.3859], ["O", "4e", 0.4713, 0.0166, 0.4106]], "relaxed_in": "r²SCAN", "starting_structure": "a guess, made by putting other elements into another crystal's structure, and relaxing or resizing it with learned potentials"}, "values": {"refractive_index_at_long_wavelengths": 1.6, "electronic_permittivity": 2.56, "refractive_index_at_589_nm": 1.62, "refractive_index_at_589_nm_by_polarisation": {"at 6° from a": 1.61, "along b": 1.61, "nearly perpendicular to the ab plane": 1.63}, "birefringence_at_long_wavelengths": 0.023, "birefringence_at_589_nm": 0.026, "abbe_number": 51, "onset_of_direct_absorption_at_1_per_μm_eV": 4.54, "onset_above_band_gap_eV": 0.4, "onset_of_direct_absorption_at_10_per_μm_eV": 7.65, "direct_absorption_at_589_nm_per_μm": 0, "efficiency_of_an_ideal_solar_cell_0.5_μm_thick_by_direct_absorption_percent": 0.0}, "ground_state": {"method": "r²SCAN", "program": "dft", "energy_above_hull_meV_per_atom": 0, "magnetic_order": "ferromagnetic", "kind_of_order_is_decided_in_this_method": false}, "notes_on_the_results": {"notes": ["Every transition is moved up by 2.10 eV, which makes the least direct gap 4.27 eV, as in HSE06. The band gap in HSE06 is 4.14 eV, and without a phonon or the flip of a spin nothing is absorbed between the two.", "The transition across r²SCAN's least direct gap, at the zone-boundary point k = (0.5, 0, 0), is forbidden or nearly so: its Kane energy 2|p|²/m is under 0.01 eV. No transition at that point up to 3.0 eV higher has a mean Kane energy of 1 eV.", "Some polarisation reaches 1 per μm at 4.38 eV, and at 4.73 eV all of them do, a spread of 0.35 eV. The first polarisation lies nearly perpendicular to the ab plane and the last along b, 90° apart. In between, the strongest absorption falls back to 1.4 per μm, at 4.49 eV.", "Up to 11 eV, the mean ε₂, smoothed by 0.1 eV, has peaks of 0.49 at 4.9 eV, 0.47 at 5.8 eV and 2.3 at 8.4 eV.", "The remaining notes are on the crystal's structure and ground state.", "The magnetic order is undecided, since the lowest states are too close to rank with confidence.", "The gap depends on the order: in r²SCAN and on the same k-points, another state, with opposed spins and no net moment, has a gap that is 0.09 eV wider.", "Without a U, the gap in r²SCAN of a compound with moments on an open d shell can be several times too narrow."]}, "run_times": {"this_property": ["HSE06 single point with band energies (42 atoms, 12 k-points, bands at 6 k-points, spin-polarised): 83 s on 16 vCPUs (AMD EPYC).", "r²SCAN single point with independent-particle optics (42 atoms, 80 k-points, 291 bands, k·p interpolation between the k-points, spin-polarised): 2.9 min on 16 vCPUs (AMD EPYC).", "r²SCAN single point with independent-particle optics (42 atoms, 80 k-points, 1 k-point for the optics, 80 empty bands, spin-polarised): 5.0 min on 16 vCPUs (Intel Xeon).", "Together these used 2.5 vCPU-hours."]}}